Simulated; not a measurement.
{"formula": "CdS", "space_group": "F-43m", "property": "piezoelectric response", "method": {"name": "r²SCAN, from the Berry phases and stresses of strained cells, the Born charges and the vibrations at Γ, at 0 K", "program": "dft", "known_error": "In our tests of r²SCAN on three crystals like wurtzite, d₃₃ was 2 to 20% from the measured one, and a soft crystal's coefficients, or those whose electrons' and atoms' parts largely cancel, can be much further off."}, "notes": ["The coefficients are the independent ones of one domain, in Voigt's notation, with x along a and y in the plane of a and b. e is for a held strain, and d for a free crystal.", "The remaining notes are on the crystal's structure and ground state.", "The gap in r²SCAN is typically 20 to 30% too narrow, by our tests."], "values": {"largest_longitudinal_e_C_per_m2": 0.34, "largest_longitudinal_d_pC_per_N": 6.6, "largest_shear_d_pC_per_N": 11.4, "size_of_hydrostatic_d_pC_per_N": 0.0, "largest_longitudinal_g_mV_m_per_N": 78.7, "largest_thickness_coupling_k2_percent": 1.5, "largest_shear_thickness_coupling_k2_percent": 4.0, "largest_clamped_film_e31f_C_per_m2": 0.33, "largest_harvesting_figure_GPa": 1.3, "e_C_per_m2": {"e14": 0.29}, "d_pC_per_N": {"d14": 11.4}, "elastic_constants_GPa": {"C11": 72.9, "C12": 54.6, "C44": 25.8}}, "structure": {"cell": {"a": 5.878}, "sites": [["Cd", "4a", 0, 0, 0], ["S", "4c", 0.25, 0.25, 0.25]], "relaxed_in": "r²SCAN", "starting_structure": "a measured one from the Crystallography Open Database"}, "ground_state": {"method": "r²SCAN", "program": "dft", "energy_above_hull_meV_per_atom": 0, "magnetic_order": "none"}, "notes_on_the_results": {"notes": ["The longitudinal e is largest in size along [111], at +0.34 C/m². Of that, −0.71 comes from the electrons with the atoms held, and +1.05 from the atoms' shifts, which follow the vibration at 228 cm⁻¹ (78% S and 22% Cd, by kinetic energy).", "A plate's most nearly longitudinal thickness vibration has a coupling k² of up to 1.5%, with the plate's normal along [111]. Along it, the static permittivity with the cell held is 9.1, and the stiffness against stretching is 95 GPa. A shear thickness vibration's k² is up to 4.0%, with the normal along [110].", "In a film that its substrate holds in the plane, the transverse coefficient e₃₁,f, which is the charge on its faces for a stretch in the plane, is up to 0.33 C/m² in size, with the film's normal along [111]. The harvesting figure e₃₁,f²/ε is up to 1.3 GPa, with the normal along [111], where the film's relative permittivity is 9.2.", "In size, the largest longitudinal d is 6.6 pC/N, along [111]. The largest voltage coefficient g of a plate with electrodes on its faces, which is d over the free crystal's permittivity, both along its normal, is 78.7 mV m/N, along [111]. The largest shear coefficient of any cut is 11.4 pC/N in size, with the field along [001], and the shear in the plane normal to the field. The crystal isn't polar, so an equal pressure on all sides gives no polarisation."]}, "run_times": {"this_property": ["r²SCAN DFPT Γ-point phonons, permittivity and Born charges with their ground state (2 atoms, 7×7×7 k-mesh, 8×8×8 k-mesh for the field's response in a reduced basis): 30 s on 4 vCPUs (AMD EPYC).", "r²SCAN single point with Berry-phase polarisation, 3 runs (2 atoms, 8×8×8 k-mesh): 2 to 4 s each on 4 vCPUs (AMD EPYC), summing to 10 s.", "Together these used 2.7 vCPU-minutes."]}}